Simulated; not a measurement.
{"formula": "Al2TiO5", "space_group": "Cmcm", "property": "point defect", "of": {"defect": "N on O's site", "site": ["O", "4c", 0, 0.2359, 0.25]}, "method": {"name": "HSE06 supercell at one k-point, with the atoms held where r²SCAN left them after a search in PBEsol, and corrected for its size", "program": "VASP 6.6.1, with our DFT code for the band gap and the permittivities, and pydefect 0.10.1 for the correction", "known_error": "Only two deep acceptors' levels were checked, which were 0.06 and 0.13 eV deeper than measured."}, "notes": ["Only the nearest neighbours are listed, so longer bonds may be left out.", "The remaining notes are on the crystal's structure and ground state.", "In a wide-gap oxide of Ti, V, Nb, Ta, Mo or W, the gap in r²SCAN is typically 0 to 15% below the measured edge of absorption, by our tests."], "caution": "Some of these results are doubtful; see the notes after them.", "structure": {"cell": {"a": 3.592, "b": 9.347, "c": 9.671}, "sites": [["Al", "8f", 0, 0.1405, 0.0557], ["Ti", "4c", 0, 0.8159, 0.25], ["O", "4c", 0, 0.2359, 0.25], ["O", "8f", 0, 0.0445, 0.617], ["O", "8f", 0, 0.3125, 0.5665]], "relaxed_in": "r²SCAN", "starting_structure": "a calculated one from the Materials Project"}, "values": {"host_band_gap_eV": 4.75, "stable_charges": null, "transition_levels": [{"charges": "+3/+2", "above_valence_band_eV": 0.39, "below_conduction_band_eV": 4.36}, {"charges": "+2/-1", "above_valence_band_eV": null, "below_conduction_band_eV": null}]}, "ground_state": {"method": "r²SCAN", "program": "our DFT code", "energy_above_hull_meV_per_atom": 23, "magnetic_order": "none"}, "notes_on_the_results": {"notes": ["Charges from +3 to −1 were calculated, in a supercell of 96 atoms whose images lie 10.0 Å apart. There, at one mean-value k-point, away from Γ, VASP relaxed 17 defect structures with PBEsol, and then, with r²SCAN, the best at each charge that the defect held. A relaxation stops, often at its first step in the second functional, once it is predicted to gain under 4 meV more in the first or 8 meV in the second, and that gain is counted. One that runs out of steps may have up to 50 meV left. The size correction (after Kumagai and Oba) uses a static permittivity of 9 to 24 by axis. Of three sites it is on the one that is lowest at a charge of −1, by 0.89 and 0.91 eV in PBEsol. Its other charges were started only there, and on another site its levels may differ.", "VASP then ran HSE06 on five of the defect's structures and on the perfect cell, with the atoms held. Those are the states that were stable in r²SCAN or might become so, and the hybrid hasn't tested any other charge. The valence-band top is the perfect cell's highest level, moved by r²SCAN's step from its k-point to the true top, and the gap of 4.8 eV is HSE06's by our DFT code.", "The study in r²SCAN has these doubts. The closed shell at a charge of +1 came out unstable beside a stable open one, from whose structure it wasn't started. So a lower form or spin of it may have been missed, and its energy and levels aren't settled. The hybrid ran only on its structures, so a level beside a charge of +1 isn't settled here either.", "As the Fermi level rises through the gap, the defect's charge seems to go from +3 to +2, then −1. (+3/+2) lies 0.39 eV above the valence-band top and 4.36 eV below the conduction-band bottom. (+2/−1) isn't settled, and came out 1.48 eV above the valence-band top and 3.27 eV below the conduction-band bottom. It takes more than one electron at once (negative U), and there the charge +1 lies 0.04 eV higher and 0 lies 0.22 eV higher.", "Counting from the valence-band top, the study from r²SCAN's energies, in the same gap, has (+3/+2) at 0.47 eV; (+2/−1) at 1.39 eV. Not all of that study's levels are settled.", "At a charge of −1, it has 2 Ti at 1.89 Å and 2 Al at 2.02 Å, where O had 2 Ti at 1.95 Å and 2 Al at 2.08 Å. At a charge of +2, with one unpaired electron and 80% of the atoms' spin on one N and one O, it has 1 O at 1.35 Å and 2 Ti at 1.98 to 2.05 Å, where O had 2 Ti at 1.95 Å and 2 Al at 2.08 Å, and lies 0.3 Å off the site, and one O atom has moved 1.4 Å towards the defect's site. At a charge of +3, it has 1 O at 1.27 Å and 2 Ti at 2.01 to 2.10 Å, where O had 2 Ti at 1.95 Å and 2 Al at 2.08 Å, and lies 0.5 Å off the site, and one O atom has moved 1.5 Å towards the defect's site.", "At a charge of +3, HSE06 leaves a force of 1.6 eV/Å, net of any in the perfect cell, on an atom, so that state might gain up to some tenths of an eV by relaxing.", "In the study in r²SCAN, the last hole at a charge of +3 is bound hardly more deeply, if at all, than one that traps itself in the perfect crystal, which gains 0.39 eV with its self-interaction avoided. So it may belong or pass to the host, and that charge may not be stable. In such a compound of Ti, HSE06's gap may be too wide as well as too narrow, and the levels' depths err with it."]}, "run_times": {"this_property": ["Our DFT code, r²SCAN single point (16 atoms, 80 k-points): 15 s on 4 vCPUs (Intel Xeon Platinum 8259CL).", "Our DFT code, HSE06 single point with band energies (16 atoms, 48 k-points, bands at 3 k-points): 32 s on 16 vCPUs (AMD EPYC).", "Our DFT code, r²SCAN single point with band energies (16 atoms, 108 k-points, bands at 4 k-points): 4 s on 4 vCPUs (AMD EPYC).", "Our DFT code, r²SCAN DFPT Γ-point phonons, permittivity and Born charges with their ground state (16 atoms, 80 k-points, further k-points of its own for the field's response): 14 s on 16 vCPUs (AMD EPYC).", "pydefect, finite-size charge corrections, 22 runs: 2 to 4 s each on 4 vCPUs, summing to 63 s.", "Its runs, timed or not, include those on the perfect crystal, and the semilocal search for the defect's structures."]}}